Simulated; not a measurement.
{"formula": "Ba2Au3Ga4Sb", "space_group": "P-4m2", "property": "electric field gradients and quadrupole couplings", "method": {"name": "r²SCAN", "program": "dft", "known_error": "In our tests on 74 crystals, 83 quadrupole couplings of various elements lay typically 10% from the measured ones, and within 25% four times in five, though small ones can be far off."}, "notes": ["Spin–orbit coupling is left out, which can move the gradients at and beside Au and Sb. In our tests it moved some heavy elements' by next to nothing, and Bi's in Bi₂Se₃ by over half."], "caution": "Some of these results are doubtful; see the notes after them.", "structure": {"cell": {"a": 4.661, "c": 10.899}, "sites": [["Ba", "2g", 0, 0.5, 0.2564], ["Au", "1a", 0, 0, 0], ["Au", "2g", 0, 0.5, 0.6172], ["Ga", "1c", 0.5, 0.5, 0.5], ["Ga", "1d", 0, 0, 0.5], ["Ga", "2g", 0, 0.5, 0.8566], ["Sb", "1b", 0.5, 0.5, 0]], "relaxed_in": "r²SCAN", "starting_structure": "a calculated one from the Alexandria database"}, "values": {"sites": null}, "ground_state": {"method": "r²SCAN", "program": "dft", "energy_above_hull_meV_per_atom": 67, "magnetic_order": "none"}, "notes_on_the_results": {"notes": ["The gradients are for atoms at rest. Vzz is the tensor's principal value of largest size, in 10²¹ V/m², and η its asymmetry. C_Q is the size of eQVzz/h, for ¹⁹⁷Au, which has spin 3/2 and Q = +547 mb (Stone, IAEA, INDC(NDS)-0833, 2021). A site's number counts its element's sites in the structure's order. None is given as a value, since a gradient at Au didn't settle.", "At Au1, Vzz = −11.1 along c and η = 0, so ¹⁹⁷Au has C_Q = 147 MHz and its NQR line at 73.5 MHz.", "The gradient at Au2 didn't settle, since its Vzz of about +0.48 changes by 0.17 on a coarser mesh of k-points.", "By Löwdin's projections, Au1's d orbitals hold 9.65 electrons, and dxy + dx²−y² − (dxz + dyz)/2 − dz² is +0.01, with z along the axis of Vzz. These counts move charge from anions to cations, so they compare only between sites with like neighbours, and to about 0.03 electron. A positive imbalance makes Vzz more positive, but uneven p orbitals, which aren't counted, often outweigh it.", "Vzz at other sites: Ba −3.96, Ga1 −4.09, Ga2 −2.08, Ga3 +3.52, Sb −25.5.", "At another element's site that isn't called unsure, a coarser mesh of k-points may change the gradient by up to a quarter, or by 0.04 × 10²¹ V/m² where it is small."]}, "run_times": {"this_property": ["r²SCAN single point with electric field gradients (10 atoms, 1,620 k-points, 800 eV cutoff): 1.9 min on 16 vCPUs (Intel Xeon).", "r²SCAN single point with electric field gradients (10 atoms, 768 k-points, 800 eV cutoff): 4.2 min on 4 vCPUs (Intel Xeon).", "r²SCAN single point (10 atoms, 384 k-points): 81 s on 4 vCPUs (Intel Xeon).", "Together these used 53 vCPU-minutes."]}}